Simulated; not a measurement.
{"formula": "Fe3Co5", "space_group": "Imm2", "property": "relaxed structure and formation energy", "method": {"name": "r²SCAN", "program": "dft", "known_error": "On magnetic metals in our tests, it missed measured formation enthalpies by 0.08 eV per atom and volumes by 2% on average. Its competing phases and elements may have used any of our builds. Put on one zero, their energies agreed within 0.13 meV per atom in nine of ten, but about one magnetic run in fifty ended in another state."}, "notes": ["A learned potential took the relaxation's first steps, and DFT finished it. No distortion of lower symmetry was looked for, except any that an order of spins or orbitals brings, so the crystal may be unstable against one.", "The hull is built from a list of measured and predicted phases of these elements, in the same method. Most of those were relaxed by a learned potential and then loosely by DFT, which in a few left the potential's cell as it was.", "In our tests the cohesive energies of 22 transition metals missed by 0.4 eV per atom on average, and a compound carries its elements' errors in proportion.", "The states at the Fermi level are averaged over about 0.1 eV.", "A label such as Fe1 counts that element's sites, in the structure's order.", "The formation energy is relative to ferromagnetic bcc Fe and ferromagnetic fcc Co (lower in r²SCAN than its usual form).", "r²SCAN puts the magnetic metals Cr, Fe and Co too low in energy beside many of their compounds, so one that has been made can seem unstable, most of all where that element is among its competing phases. In our tests, the formation energies of CoSb, Co₂P, Zr₂Co, HfCo₂, FeGe, FeSi and Cr₃Si lay about 0.1 to 0.2 eV per atom above measured ones, but those of Pt's alloys with Cr or Fe (CrPt₃, FePt, FePt₃ and Fe₃Pt) lay about as far below.", "r²SCAN can give a metal moments that are too large, or that the real one lacks, and can choose the wrong order."], "values": {"formation_energy_eV_per_atom": -0.13, "energy_above_hull_meV_per_atom": 36, "cohesive_energy_eV_per_atom": 4.83, "band_gap_eV": 0.0, "states_at_fermi_level_per_eV_per_atom": 0.63, "unenhanced_sommerfeld_coefficient_mJ_per_K2_per_mol_of_atoms": 1.5, "density_g_per_cm3": 8.5, "volume_Å3_per_atom": 11.29, "magnetic_order": "ferromagnetic", "kind_of_order_is_decided_in_this_method": true, "net_moment_μB_per_formula_unit": 18.08, "dimensions_of_bonding": 3, "is_polar": true, "nearest_neighbours_Å": {"Co–Co": 2.42, "Fe–Co": 2.44}, "neighbours": {"Fe1": "10 Co (6 at 2.45, 2 at 2.81 and 2 at 2.84 Å) and 4 Fe (2 at 2.48 and 2 at 2.82 Å)", "Fe2": "10 Co (2 at 2.44, 6 at 2.45 and 2 at 2.84 Å) and 4 Fe (2 at 2.81 and 2 at 2.82 Å)", "Fe3": "8 Co (2 at 2.44, 4 at 2.45 and 2 at 2.86 Å) and 6 Fe (2 at 2.48, 2 at 2.81 and 2 at 2.82 Å)", "Co1": "8 Co (4 at 2.42 to 2.46 and 4 at 2.82 to 2.83 Å) and 6 Fe (4 at 2.45 and 2 at 2.86 Å)", "Co2": "6 Fe (2 at 2.44 and 4 at 2.45 Å) and 8 Co (2 at 2.45 and 6 at 2.81 to 2.84 Å)", "Co3": "10 Co (2 at 2.42, 6 at 2.45 and 2 at 2.82 Å) and 4 Fe (2 at 2.81 and 2 at 2.84 Å)", "Co4": "4 Fe (2 at 2.44 and 2 at 2.45 Å) and 10 Co (4 at 2.45 and 6 at 2.81 to 2.83 Å)", "Co5": "8 Fe (6 at 2.45 and 2 at 2.84 Å) and 6 Co (2 at 2.46, 2 at 2.82 and 2 at 2.84 Å)"}, "lowest_mixture_of_other_formulas": [{"formula": "Fe3Co4", "space_group": "I4/mmm", "share_of_atoms": 0.875, "formation_energy_eV_per_atom": -0.189, "structure_is_from": "Alexandria"}, {"formula": "Co", "share_of_atoms": 0.125}], "energy_above_that_mixture_meV_per_atom": 36}, "structure": {"cell": {"a": 2.818, "b": 4, "c": 16.024}, "sites": [["Fe", "2a", 0, 0, 0], ["Fe", "2a", 0, 0, 0.2495], ["Fe", "2b", 0, 0.5, 0.373], ["Co", "2a", 0, 0, 0.5003], ["Co", "2a", 0, 0, 0.7485], ["Co", "2b", 0, 0.5, 0.1233], ["Co", "2b", 0, 0.5, 0.625], ["Co", "2b", 0, 0.5, 0.8743]], "relaxed_in": "r²SCAN", "before_relaxation": {"source": "a calculated one from the Alexandria database", "space_group": "Imm2", "cell": {"a": 2.835, "b": 3.995, "c": 16.074}, "sites": [["Fe", "2a", 0, 0, 0], ["Fe", "2a", 0, 0, 0.2474], ["Fe", "2b", 0, 0.5, 0.374], ["Co", "2a", 0, 0, 0.4995], ["Co", "2a", 0, 0, 0.7497], ["Co", "2b", 0, 0.5, 0.1237], ["Co", "2b", 0, 0.5, 0.624], ["Co", "2b", 0, 0.5, 0.8725]]}}, "notes_on_the_results": {"notes": ["Another structure of this formula, one from Alexandria in space group Cmmm, lies 21 meV per atom below the crystal. That structure has a formation energy of −0.150 eV per atom and 11.3 Å³ per atom, and is listed with 8 atoms in its primitive cell. On its own mesh of k-points, that structure's gap is zero in r²SCAN."]}, "run_times": {"relaxation_and_ground_state": ["The learned potential PET-OMat, first guess at the structure, which DFT may not use (8 atoms): 7 s on 4 vCPUs (AMD EPYC).", "r²SCAN single point, 30 runs (8 atoms): from 19 s (96 k-points, spin-polarised) to 4.0 min (512 k-points, spin-polarised, light settings) on 4 vCPUs (Intel Xeon), summing to 38 min.", "r²SCAN single point, 23 runs (spin-polarised): from 9 s to 2.1 min (both of those: 16 atoms, 256 k-points, light settings) on 16 vCPUs, summing to 9.5 min.", "r²SCAN relaxation, 4 runs (spin-polarised): from 23 s (8 atoms, 960 k-points, 5 steps) to 43 s (16 atoms, 220 k-points, 6 steps) on 16 vCPUs, summing to 2.0 min.", "r²SCAN single point with band energies (8 atoms, 960 k-points, bands at 398 k-points, spin-polarised): 33 s on 16 vCPUs (AMD EPYC).", "Together these used 5.8 vCPU-hours."]}}